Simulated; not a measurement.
{"formula": "CuGaTe2", "space_group": "I-42d", "property": "the band gap in LAK, TASK, mTASK or HLE17, semilocal stand-ins for a hybrid", "method": {"name": "a meta-GGA made for gaps, starting from the crystal as relaxed in r²SCAN+rVV10", "program": "VASP 6.6.1", "settings": {"functional": "LAK"}, "run_in": "LAK", "in_general": "Each meta-GGA is self-consistent on the ground state's structure and magnetic order, without spin–orbit coupling. In our tests against measured gaps, mean errors for s–p semiconductors and wide-gap insulators were: TASK +0.1 and −0.5 eV, mTASK +0.4 and +0.5, LAK −0.2 and −2.4, HLE17 −0.3 and −1.7, and r²SCAN −0.6 and −2.5. All were low for oxides with empty d shells, and TASK averaged −0.7 in oxides and fluorides. VASP gives the levels, and our own scripts find the band edges. Any check in GPAW calls Libxc through a wrapper of our own for LAK and HLE17, and makes some of its PAW files afresh."}, "structure": {"cell": {"a": 6.002, "c": 11.954}, "sites": [["Cu", "4a", 0, 0, 0], ["Ga", "4b", 0, 0, 0.5], ["Te", "8d", 0.2382, 0.25, 0.125]], "relaxed_in": "r²SCAN+rVV10", "starting_structure": "a calculated one from the Materials Project"}, "values": {"band_gap_in_LAK_in_eV": 1.02, "excess_of_the_least_direct_gap_over_the_band_gap_in_LAK_in_eV": 0}, "notes_on_the_results": {"notes": ["Band gap in LAK, by VASP, on the structure that r²SCAN+rVV10 gave: 1.02 eV, direct, at Γ.", "Band gap in r²SCAN+rVV10 itself, by our DFT code in the ground state: 0.78 eV, direct, at Γ."]}, "run_times": {"this_calculation": ["VASP, LAK ground state and band-edge search (8 atoms, 5×5×5 k-mesh): 3.6 min on 16 vCPUs (AMD EPYC)."]}}